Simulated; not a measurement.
{"formula": "Sc4Ti3O12", "space_group": "P-1", "property": "large polarons", "method": {"name": "r²SCAN, by Fröhlich's model and Feynman's solution of it, from the band masses, the Born charges and the vibrations at Γ", "program": "dft", "known_error": "In our tests on six simple semiconductors and halides, the electrons' coupling lay within 20% of the value that follows from measurements in five (listed by Devreese, arXiv:cond-mat/0004497) and was half of it in CuCl (whose measured phonon we took from memory), and holes, edges of d or f bands and compounds of Pb, Bi or Po weren't tested."}, "notes": ["Masses are in electron masses, at the polar phonons' energy from each band edge, and α is the Fröhlich coupling. The model leaves out short-range forces, which can trap a carrier whatever its α.", "Here k is in the reciprocal vectors of the cell that is given.", "The remaining notes are on the crystal's structure and ground state.", "In a wide-gap oxide of Ti, V, Nb, Ta, Mo or W, the gap in r²SCAN is typically 0 to 15% below the measured edge of absorption, by our tests."], "structure": {"cell": {"a": 5.874, "b": 6.027, "c": 12.067, "alpha": 99.55, "beta": 99.97, "gamma": 98.63}, "sites": [["Sc", "2i", 0.1133, 0.1363, 0.407], ["Sc", "2i", 0.1988, 0.3867, 0.683], ["Sc", "2i", 0.198, 0.3831, 0.1837], ["Sc", "2i", 0.3672, 0.6934, 0.9474], ["Ti", "2i", 0.1043, 0.1551, 0.9134], ["Ti", "2i", 0.3445, 0.6606, 0.4441], ["Ti", "2i", 0.492, 0.9877, 0.7395], ["O", "2i", 0.0694, 0.8259, 0.9634], ["O", "2i", 0.0828, 0.4086, 0.8403], ["O", "2i", 0.0824, 0.4205, 0.3406], ["O", "2i", 0.096, 0.8165, 0.4595], ["O", "2i", 0.1727, 0.0262, 0.2018], ["O", "2i", 0.1929, 0.0469, 0.6945], ["O", "2i", 0.3149, 0.4255, 0.0393], ["O", "2i", 0.3227, 0.4254, 0.5363], ["O", "2i", 0.4122, 0.0883, 0.9048], ["O", "2i", 0.4119, 0.6924, 0.2939], ["O", "2i", 0.4292, 0.6889, 0.7777], ["O", "2i", 0.4713, 0.1255, 0.4103]], "relaxed_in": "r²SCAN", "starting_structure": "a calculated one from the Materials Project"}, "values": {"electron_frohlich_coupling": 6.54, "electron_polaron_binding_meV": null, "electron_polaron_mass_m_e": null, "hole_frohlich_coupling": null, "hole_polaron_binding_meV": null, "hole_polaron_mass_m_e": null, "mean_longitudinal_polar_phonon_meV": 82}, "ground_state": {"method": "r²SCAN", "program": "dft", "energy_above_hull_meV_per_atom": 11, "magnetic_order": "none"}, "notes_on_the_results": {"notes": ["ε∞ is 5.32 and ε₀ is 30.5, and 1/ε∞ − 1/ε₀, as a mean over directions, is 0.155. The longitudinal polar modes that screen most lie between 54 and 99 meV.", "Electrons, at Γ: the conductivity mass is 6.4, and α uses ⟨√m⟩² = 10. Summed over the polar modes, α is 6.54, and with a mean phonon of 82 meV the length √(ħ/2mω) is 2.1 Å. The polaron is bound by 613 meV, and its mass is 95. By direction and band, the masses run from about 3.9 to 110 or more, so one mass stands for them only roughly. The polaron's binding and mass count as no value, since so strongly coupled a carrier may well trap itself and hop, which a large polaron's model doesn't describe. Another valley at a point near k = (0.5, −0.5, 0), 0.09 eV further from the gap, is left out.", "Holes, at a point near k = (0.32, −0.48, 0.38): the conductivity mass is 4.5, and α uses ⟨√m⟩² = 6.2. Summed over the polar modes, α is 5.06, and with a mean phonon of 82 meV the length √(ħ/2mω) is 2.7 Å. The polaron is bound by 449 meV, and its mass is 33. With the band's anisotropy, the coupling is taken to add to the polaron's mass as α = 6.10 would in a round band. By direction and band, the masses run from about 2.3 to 14 or more, so one mass stands for them only roughly. The polaron's binding and mass are unsure, and α is rough, since the length is too short for a model that treats the crystal as a continuum. None of these numbers for the holes counts as a value, since in r²SCAN another valley at Γ, or a flat stretch of the band, lies within 0.05 eV of their edge, and the model leaves that out."]}, "run_times": {"this_property": ["r²SCAN DFPT Γ-point phonons, permittivity and Born charges with their ground state (38 atoms, 24 k-points, further k-points of its own for the field's response): 7 s on one H100 GPU.", "r²SCAN single point with band energies, 8 runs (38 atoms, 24 k-points): from 12 s (bands at 7 k-points) to 2.4 min (bands at 393 k-points) on 16 vCPUs (Intel Xeon), summing to 5.2 min.", "Together these used 84 vCPU-minutes and 7 s of an H100."]}}